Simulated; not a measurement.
{"formula": "Mn3Rh4Sn", "space_group": "I4/mmm", "property": "optical response and colour of a metal", "method": {"name": "r²SCAN", "program": "dft", "known_error": "In our tests on 21 metals, its reflectance near 633 nm missed the measured one by 4 percentage points in the median, but by 19 to 28 in copper, TiN and AuAl₂, and in an earlier test by 38 in VN."}, "notes": ["The spectrum is that of independent particles, without local fields or spin–orbit coupling. The free electrons' damping isn't calculated, but taken as 0.1 eV. The transitions between bands are smeared by 0.1 eV, and their lifetimes, which would smooth peaks and dips, are left out.", "A reflectance is a flat surface's at normal incidence, and the colour is that of its mirror reflection in daylight. They and ε are means over polarisations. The film is free-standing and has that mean ε, and the sunlight is AM1.5G. The sphere is far smaller than the wavelength, and a value for a range is a mean over photon energy. The dip is the lowest clear local minimum from 390 to 750 nm, and its place is only rough.", "These are the figures of the magnetic order that is given, and can change much with that order. The plasma energy and colour can be far off if the moments are false.", "The lowest plasmon is taken as the first energy at which ε₁ rises through zero with an ε₂ under 2, or under 5 if that zero is sharp.", "The remaining notes are on the crystal's structure and ground state.", "r²SCAN can give a metal moments that are too large, or that the real one lacks, and can choose the wrong order.", "r²SCAN's large moments on Mn made several metals' volumes over 5% too large in our tests."], "structure": {"cell": {"a": 4.357, "c": 12.341}, "sites": [["Mn", "2a", 0, 0, 0], ["Mn", "4e", 0, 0, 0.2482], ["Rh", "8g", 0, 0.5, 0.1275], ["Sn", "2b", 0, 0, 0.5]], "relaxed_in": "r²SCAN", "starting_structure": "a calculated one from the Alexandria database"}, "values": {"unscreened_plasma_energy_of_free_electrons_eV": 4.11, "least_unscreened_plasma_energy_over_polarisations_eV": 4.0, "polarisation_of_plasmon_and_onset": "none, as they are those of the mean ε", "lowest_plasmon_eV": null, "interband_onset_eV": null, "reflectance_percent": {"450 nm": 43, "550 nm": 52, "633 nm": 53, "650 nm": 53}, "permittivity_at_633_nm": {"ε1": 0.57, "ε2": 20}, "dip_in_reflectance": {"wavelength_nm": 420, "reflectance_percent": 40}, "interband_ε2": {"0.5 eV": 30, "0.75 eV": 24, "1 eV": 26, "1.25 eV": 27, "1.5 eV": 26, "2 eV": 19, "3 eV": 12, "5 eV": 9.3}, "colour_CIELAB": {"L*": 77, "a*": -1, "b*": 9, "C*": 9}, "sunlight_absorbed_by_an_opaque_piece_percent": 46, "daylight_through_a_10_nm_film_percent": 26, "width_of_hyperbolic_range_eV": 0.0, "absorption_of_a_small_sphere_in_water_um2_per_um3": {"400 to 700 nm": 16, "700 to 1350 nm": 5.2}, "mean_interband_ε2_from_800_to_2500_nm": 26}, "ground_state": {"method": "r²SCAN", "program": "dft", "energy_above_hull_meV_per_atom": 0, "magnetic_order": "ferromagnetic"}, "notes_on_the_results": {"notes": ["The free electrons' plasma energy is 4.11 eV (4.2 across c and 4.0 along c). The mean ε₁ first rises through zero at 0.89 eV, but with an ε₂ of 28 that is too damped to count as a plasmon. The mean ε has no plasmon up to 24 eV.", "Up to 8 eV, the mean ε₂ of the transitions between bands has a local peak of 15 at 4.0 eV. It is already over 1 at 0.3 eV, the lowest energy that is looked at, so no onset is given.", "The absorption of a small sphere of it in water has no strong, clear peak between 0.5 and 5 eV, but rises to 56 μm² per μm³ by 5 eV. The sphere's plasmon needs ε₁ near −3.5 and a small ε₂.", "From 7.58 eV to 8 eV, the highest that is looked at, ε₁ is negative for one polarisation and positive for another, and that is the widest of several such stretches. But to count as hyperbolic it has to be larger in size than ε₂ in both, and no such range is 0.05 eV wide. Within that stretch it comes nearest at 7.92 eV, where ε is −0.41 + 4.1i across c and 0.32 + 4.0i along c."]}, "run_times": {"this_property": ["r²SCAN single point with independent-particle optics (8 atoms, 800 k-points, 400-point k-mesh for the optics, 144 bands, k·p interpolation between the k-points, spin-polarised): 2.2 min on 4 vCPUs (AMD EPYC)."]}}